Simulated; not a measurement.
{"formula": "KAl2O2(PO4)", "space_group": "C2/c", "property": "orbital make-up of the electronic states", "method": {"name": "r²SCAN, with Löwdin's projections of the states", "program": "our DFT code", "known_error": "In our tests on 61 crystals, our DFT code and VASP agreed within 0.05 eV on a centre and 1 point on a share nine times in ten, but another choice of orbitals often changes a share by 10 to 60% of itself, and typically moves a centre by 0.1 eV, or by 0.3 for an early metal's d and 0.7 for a metal's p."}, "notes": ["Our DFT code projects the states on free atoms' orbitals, made orthogonal by Löwdin's method, and our own script averages over energy, so counts and shares are approximate.", "A shell's centre is the mean energy of the middle 80% of its filled states, over all its element's atoms, and its marks are the means around their 10% and 90% points. Its count includes its share of the bonds, so a formally empty shell has one too.", "What a shell has below the lowest energy that is counted, as in the 2s bands of N, O and F, is left out, so its count can be short.", "Energies are from the valence-band top, and states are counted down to −12 eV, or −17 for K 3p. A shell may have gaps between its marks, so its centre is a mean and needn't be a level. Weight in a distant band can pull a mark far out, and the centre too.", "The shares of the highest filled and the lowest empty state are means over any states that are degenerate with them. Those within 0.3 eV can differ, since a flatter band nearby can outweigh that state.", "The remaining notes are on the crystal's structure and ground state.", "The gap in r²SCAN is typically 20 to 30% too narrow, by our tests."], "caution": "Some of these results are doubtful; see the notes after them.", "structure": {"cell": {"a": 8.302, "b": 11.171, "c": 5.852, "beta": 112.33}, "sites": [["K", "4e", 0, 0.1003, 0.25], ["Al", "8f", 0.1238, 0.4231, 0.1424], ["P", "4e", 0, 0.7966, 0.25], ["O", "8f", 0.0668, 0.2786, 0.9852], ["O", "8f", 0.1258, 0.455, 0.4472], ["O", "8f", 0.1428, 0.1186, 0.7385]], "relaxed_in": "r²SCAN", "starting_structure": "a calculated one from the Alexandria database"}, "values": {"filled_shells": {"K 3p": {"electrons_per_atom": 6.0, "centre_eV": -11.41, "lower_mark_eV": -11.6, "upper_mark_eV": -11.3}, "Al 3p": {"electrons_per_atom": 0.7, "centre_eV": -4.25, "lower_mark_eV": -7.7, "upper_mark_eV": -1.6}, "P 3p": {"electrons_per_atom": 1.1, "centre_eV": -5.85, "lower_mark_eV": -7.2, "upper_mark_eV": -3.0}, "O 2p": {"electrons_per_atom": 5.2, "centre_eV": -2.93, "lower_mark_eV": -6.8, "upper_mark_eV": -0.7}}, "shares_within_0.3_eV_of_the_valence_band_top_percent": {"O 2p": 97, "Al 3p": 1, "the rest": 2}, "shares_within_0.3_eV_of_the_conduction_band_bottom_percent": {"O 2p": 2, "Al 3p": 2, "P 3p": 1, "the rest": 95}, "shares_of_the_highest_filled_state_percent": {"O 2p": 97, "Al 3p": 1, "the rest": 1}, "shares_of_the_lowest_empty_state_percent": {"P 3p": 1, "the rest": 98}}, "ground_state": {"method": "r²SCAN", "program": "our DFT code", "energy_above_hull_meV_per_atom": 52, "magnetic_order": "none"}, "notes_on_the_results": {"notes": ["The highest energy at which K 3p holds most of the states is −11.29 eV, and the next band begins 1.75 eV above that.", "The rest of the states lies in shells that aren't named, such as most elements' outer s, or in no orbital, as between the atoms. At the conduction-band bottom it is so large that the named shells are a poor description. Most metals' empty p shells aren't projected on, so their neighbours' counts and shares take in part of that weight."]}, "run_times": {"this_property": ["Our DFT code, r²SCAN single point with density of states (20 atoms, 80 k-points, 810-point k-mesh for the density of states): 28 s on 16 vCPUs (Intel Xeon)."]}}